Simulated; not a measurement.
{"formula": "Mg4Ir3Cu", "space_group": "I4/mmm", "property": "optical response and colour of a metal", "method": {"name": "r²SCAN", "program": "dft", "known_error": "In our tests on 21 metals, its reflectance near 633 nm missed the measured one by 4 percentage points in the median, but by 19 to 28 in copper, TiN and AuAl₂, and in an earlier test by 38 in VN."}, "notes": ["The spectrum is that of independent particles, without local fields or spin–orbit coupling. The free electrons' damping isn't calculated, but taken as 0.1 eV. The transitions between bands are smeared by 0.1 eV, and their lifetimes, which would smooth peaks and dips, are left out.", "A reflectance is a flat surface's at normal incidence, and the colour is that of its mirror reflection in daylight. They and ε are means over polarisations. The film is free-standing and has that mean ε, and the sunlight is AM1.5G. The sphere is far smaller than the wavelength, and a value for a range is a mean over photon energy.", "The lowest plasmon is taken as the first energy at which ε₁ rises through zero with an ε₂ under 2, or under 5 if that zero is sharp. The strongest peak of energy loss can lie far higher. Over 8 eV ε₁ often grazes zero, so the plasmon can be many eV wide, and another zero could have counted. Its energy hasn't been tested against measurement."], "structure": {"cell": {"a": 4.393, "c": 12.249}, "sites": [["Mg", "8g", 0, 0.5, 0.1266], ["Ir", "2a", 0, 0, 0], ["Ir", "4e", 0, 0, 0.2489], ["Cu", "2b", 0, 0, 0.5]], "relaxed_in": "r²SCAN", "starting_structure": "a calculated one from the Alexandria database"}, "values": {"unscreened_plasma_energy_of_free_electrons_eV": 5.64, "least_unscreened_plasma_energy_over_polarisations_eV": 5.29, "polarisation_of_plasmon_and_onset": "none, as they are those of the mean ε", "lowest_plasmon_eV": 15.89, "interband_onset_eV": null, "reflectance_percent": {"450 nm": 56, "550 nm": 63, "633 nm": 66, "650 nm": 68}, "permittivity_at_633_nm": {"ε1": -11, "ε2": 15}, "interband_ε2": {"0.5 eV": 73, "0.75 eV": 59, "1 eV": 34, "1.25 eV": 28, "1.5 eV": 25, "2 eV": 14, "3 eV": 8.3, "5 eV": 6.3}, "plasmonic_quality_−ε1/ε2_at_633_nm": 0.73, "colour_CIELAB": {"L*": 83, "a*": 0, "b*": 6, "C*": 6}, "sunlight_absorbed_by_an_opaque_piece_percent": 31, "daylight_through_a_10_nm_film_percent": 30, "width_of_hyperbolic_range_eV": 0.0, "absorption_of_a_small_sphere_in_water_um2_per_um3": {"400 to 700 nm": 22, "700 to 1350 nm": 4.1}, "mean_interband_ε2_from_800_to_2500_nm": 42}, "ground_state": {"method": "r²SCAN", "program": "dft", "energy_above_hull_meV_per_atom": 56, "magnetic_order": "none"}, "notes_on_the_results": {"notes": ["The free electrons' plasma energy is 5.64 eV (5.8 across c and 5.3 along c). The mean ε₁ first rises through zero at 6.95 eV, but with an ε₂ of 3.1 that is too damped to count as a plasmon. With such a loss a zero counts only if its width is under a fifth of its energy, and this one's width is 6.66 eV. The lowest zero that is sharp, or has little loss, is the plasmon at 15.89 eV.", "The mean ε₂ of the transitions between bands is already over 1 at 0.3 eV, the lowest energy that is looked at, so no onset is given. A clear window, in which it stays under 1 just above the plasmon, is looked for only where the plasmon lies under 5 eV.", "At 633 nm, depending on the polarisation, it reflects 67% across c and 65% along c, a contrast of 2 points.", "The absorption of a small sphere of it in water has no strong, clear peak between 0.5 and 5 eV, but rises to 77 μm² per μm³ by 5 eV. The sphere's plasmon needs ε₁ near −3.5 and a small ε₂.", "From 6.71 eV to 7.01 eV, ε₁ is negative for one polarisation and positive for another, and that is the widest of several such stretches. But to count as hyperbolic it has to be larger in size than ε₂ in both, and no such range is 0.05 eV wide. Within that stretch it comes nearest at 6.80 eV, where ε is −0.18 + 3.3i across c and 0.13 + 2.8i along c."]}, "run_times": {"this_property": ["r²SCAN single point with independent-particle optics (8 atoms, 512 k-points, 109 bands, k·p interpolation between the k-points): 2.7 min on 4 vCPUs (Intel Xeon)."]}}